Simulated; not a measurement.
{"capacitor": "A film of wurtzite Ga₀.₆₇Sc₀.₃₃N (0001), 8 cation planes thick, at the polar bulk's lattice, between N-ended VN(111) electrodes", "model": "It's a periodic stack at 0 K, which starts as one domain with abrupt, coherent interfaces, though the search may move their outermost anions. One slab of the electrode joins the film's top to the next image's bottom, which shorts the capacitor. The cell's area is 28.4 Å², each plane has 3 of the film's cations, and the electrodes are strained onto it. The alloy is one ordered arrangement, with the same composition in every layer, and its rarer cations in zigzag chains of neighbours across the film, so its gap can differ from a random alloy's. Unless a change is named, the film starts stoichiometric, in whole bilayers. Polarisation is counted from the flat, layered form's, so it points to the metal-polar face.", "method": "Plane-wave PAW DFT in VASP 6.6.1 at 520 eV, with 5 irreducible k-points, Gaussian smearing of 0.15 eV and no spin. For each face the learned potential PET-MAD proposed structures, from a basin-hopping search of the registry and the outermost atoms' places, at one orientation of the electrode. Where it found several low ones, they were ranked by three DFT steps each, in a film of 6 cation planes whose middle was held as in the bulk. The whole stack's atoms and its third cell vector were then relaxed in r²SCAN+rVV10, with PET-MAD proposing the steps. Every other method is a single point on that structure. A barrier is the distance from the Fermi level to the film's band edge, extrapolated to its outermost cations along the straight line of the electrostatic potential at its middle's atoms, whose slope is the field. In a polar (001) fluorite that line is fitted with a tail from each face, which falls to 31% a plane, so its field is the one that the middle would have without the faces' distortions. r²SCAN+rVV10's edges are those of a crystal that repeats the film's middle, on a Γ-centred mesh and without spin–orbit coupling. Each other method's edges are those, moved by its difference from r²SCAN+rVV10 in the bulk. r²SCAN+rVV10, PBEsol, LDA and RPBE, whose gaps are too small, are each self-consistent in the whole stack. The values with HSE06's edges keep r²SCAN+rVV10's potential and Fermi level in the stack. The polarisation is the Berry phase of the crystal that repeats the middle, and the displacement field adds the electrons' response to the film's field, by PBEsol's optical permittivity. A layer's offset is null where it lacks a fifth or more of the bulk's anions. A contact is a pair within 1.2 times the sum of its covalent radii, and isn't a bond where anions lie between two metals.", "known_errors": "These ideal interfaces miss our marks against measured ones, which are rough, oxidised and full of defects. Our 52 barriers with HSE06's edges are a mean of 0.6 eV (28%) off, counting three that we couldn't calculate as wholly wrong, and their changes between electrodes 0.47 eV (94%), with 71% of signs right. In GaN the Fermi level always came out too near the valence band, by up to 1.2 eV. In our own tests, HSE06 in the whole stack differed from its edges alone by a mean of 0.15 eV, and by up to 0.7 (25%). An electrode twice as thick moved two stacks' barriers by up to 0.07 eV (3%), and Quantum ESPRESSO matched VASP's PBEsol barriers to a mean of 0.01 eV (under 1%). The barriers' changes on switching also miss our mark. Eight are a mean of 0.7 eV (130%) from measured ones, which is worse than guessing no change. SrRuO₃'s screening length on BaTiO₃ is 2.1 and 3.4 times two measured ones. An electrode twice as thick moved two stacks' changes by 0.05 eV (14 and 10%). Faces of nearly the same energy can have very different barriers, and the search can miss a lower one. Between HfO₂, Hf₀.₅Zr₀.₅O₂ and ZrO₂ on one electrode, beyond the usual shift between those films, 30% of the barriers differed by over 0.25 eV (14% of their mean), and the worst by 2.5 eV, which can reverse the change on switching. So such a difference may come from the face that was found, and not from the film or electrode.", "the_film's_bulk": {"lattice": "stress-free", "atoms_in_its_cell": 12, "that_cell's_r²SCAN+rVV10_edges_A": [5.725, 5.725, 5.174], "angles_deg": [90.0, 90.0, 120.0], "gaps_eV": {"r²SCAN+rVV10": 3.49, "PBEsol": 3.05, "LDA": 3.09, "RPBE": 3.19, "HSE06": 4.32}, "the_polar_phase's_r²SCAN+rVV10_polarisation_across_the_film_uC_per_cm2": 114.9, "its_PBEsol_optical_permittivity": 6.32}, "the_electrodes": {"crystal": "rock-salt VN", "face": "N-ended VN(111)", "r²SCAN+rVV10_bulk_a_b_c_A": [4.097, 4.097, 4.097], "principal_strains_to_fit_the_film_percent": [-1.2, -1.2], "atomic_planes": 9, "atoms_in_its_first_plane": {"N": 4}}, "on_switching": {"about": "The downward state is the upward one inverted. Each polarity has its own lowest interfaces, so these include any change in their bonding or registry, which a real electrode may not follow. The effective screening length is ε₀ times the barrier's change over the displacement field's, and is negative where that bonding outweighs the imperfect screening.", "either_electrode": {"electron_barrier_with_the_polarisation_pointing_away_less_towards_it_eV": {"the_methods_agree_in_sign": "yes", "PBEsol_on_a_finer_k-mesh": 0.34}}}, "polarised_upwards": {"outcome": "It stays polar, with 98% of the bulk's polarisation across its middle.", "between_the_outermost_cation_planes_A": 18.08, "barriers_at_the_bottom_and_top_eV": {"HSE06's edges on r²SCAN+rVV10's line-up": {"for_electrons": [2.95, 2.59], "for_holes": [1.34, 1.69]}, "r²SCAN+rVV10": {"for_electrons": [2.62, 2.26], "for_holes": [0.83, 1.19]}, "PBEsol": {"for_electrons": [2.27, 1.94], "for_holes": [0.74, 1.07]}, "LDA": {"for_electrons": [2.34, 2.0], "for_holes": [0.72, 1.06]}, "RPBE": {"for_electrons": [2.41, 2.06], "for_holes": [0.74, 1.09]}, "PBEsol_on_a_finer_k-mesh": {"for_electrons": [2.27, 1.93], "for_holes": [0.74, 1.08]}, "r²SCAN+rVV10_with_spin": {"for_electrons": [2.66, 2.32], "for_holes": [0.79, 1.13]}}, "r²SCAN+rVV10_in_the_middle": {"upward_polarisation_of_its_structure_at_no_field_uC_per_cm2": 112.5, "upward_displacement_field_uC_per_cm2": 111.4, "strain_across_the_film_percent": -0.1}, "r²SCAN+rVV10_cation_planes_from_the_bottom": {"height_A": [0.0, 2.54, 5.14, 7.73, 10.32, 12.88, 15.44, 18.08], "cations'_offset_above_their_layer's_anions_A": [0.45, 0.55, 0.57, 0.58, 0.57, 0.55, 0.56, 0.62], "that_offset_in_the_bulk_A": [0.58, 0.58, 0.58, 0.58, 0.58, 0.58, 0.58, 0.58], "states_at_the_Fermi_level_per_eV_and_cation": [0.0089, 0.0012, 0.00022, 5.4e-05, 8.2e-05, 0.0003, 0.0027, 0.015], "cations'_mean_Bader_charge_e": [1.7, 1.71, 1.7, 1.7, 1.69, 1.7, 1.7, 1.72]}, "r²SCAN+rVV10_interfaces": {"bottom": {"outermost_cations_to_the_electrode's_first_plane_A": 2.54, "that_plane's_buckling_A": 0.3, "outermost_non-metals'_heights_beyond_those_cations_A": {"N": [-0.02, 0.43, 0.93]}, "contacts_from_the_film_to_the_electrode": [{"pair": "N–N", "per_nm2": 3.5, "shortest_and_mean_A": [1.42, 1.42]}, {"pair": "N–V", "per_nm2": 3.5, "shortest_and_mean_A": [1.79, 1.79]}, {"pair": "Sc–N", "per_nm2": 3.5, "shortest_and_mean_A": [2.59, 2.59]}, {"pair": "Ga–V", "per_nm2": 7.0, "shortest_and_mean_A": [2.9, 2.98]}, {"pair": "Sc–V", "per_nm2": 7.0, "shortest_and_mean_A": [2.95, 3.36]}], "Bader_charge_of_the_electrode's_nearer_half_e_per_nm2": 0.26, "outermost_non-metals'_mean_Bader_charges_e": {"N": -1.39}, "search": "PET-MAD relaxed 192 structures, and DFT tried 2. In J/m² over the chosen one they had 0.11, 0.00 in r²SCAN+rVV10, roughly, and -0.20, 0.00 on PET-MAD."}, "top": {"outermost_cations_to_the_electrode's_first_plane_A": 1.99, "that_plane's_buckling_A": 0.08, "outermost_non-metals'_heights_beyond_those_cations_A": {"N": [-0.62, -0.62, -0.61]}, "contacts_from_the_film_to_the_electrode": [{"pair": "Ga–N", "per_nm2": 3.5, "shortest_and_mean_A": [1.99, 1.99]}, {"pair": "Sc–N", "per_nm2": 10.6, "shortest_and_mean_A": [2.33, 2.34]}, {"pair": "Ga–V", "per_nm2": 3.5, "shortest_and_mean_A": [3.03, 3.03]}, {"pair": "Sc–V", "per_nm2": 10.6, "shortest_and_mean_A": [3.25, 3.26]}], "Bader_charge_of_the_electrode's_nearer_half_e_per_nm2": -4.92, "outermost_non-metals'_mean_Bader_charges_e": {"N": -1.63}, "search": "PET-MAD relaxed 192 structures, and DFT tried 4. In J/m² over the chosen one they had 0.00, 0.05, 0.11, 0.43 in r²SCAN+rVV10, roughly, and 0.00, 0.03, 0.06, 0.26 on PET-MAD."}}, "r²SCAN+rVV10_structure": {"formula": "N44Sc8Ga16V16", "cell_A": [[5.725, 0.0, 0.0], [-2.862, 4.958, 0.0], [0.224, -1.747, 31.936]], "atoms_x_y_z_A": "V 4.60 1.75 -6.15; V 3.09 4.15 -5.92; V 1.76 1.85 -5.91; V 0.44 4.16 -5.89; N 1.72 0.09 -4.89; N 4.57 0.14 -4.85; N 3.22 2.52 -4.84; N 0.26 2.58 -4.84; V 0.24 0.95 -3.79; V -1.21 3.39 -3.58; V 3.14 0.95 -3.51; N 1.70 1.63 -2.64; N 0.25 4.23 -2.61; N 3.21 4.32 -2.57; N 4.51 1.84 -2.34; V 1.74 3.36 -2.22; N 4.63 1.85 -0.93; N 1.81 3.27 -0.43; Sc 0.02 0.13 -0.11; N 1.98 0.08 0.02; Ga -0.08 3.35 0.04; Ga 2.89 1.71 0.07; N 0.08 3.15 1.96; N 3.00 1.86 1.98; N 5.58 0.05 2.02; Sc 1.95 0.04 2.37; Ga 1.91 3.33 2.59; Ga -0.94 1.70 2.66; N 1.85 3.25 4.54; N 2.01 0.03 4.57; N -1.00 1.78 4.59; Sc -0.01 0.02 5.12; Ga 0.01 3.34 5.15; Ga 2.86 1.70 5.15; N 0.07 3.26 7.11; N 2.93 1.78 7.11; N 5.67 0.03 7.25; Ga -0.95 1.72 7.72; Ga 1.91 3.31 7.74; Sc 1.97 0.04 7.75; N -1.03 1.79 9.68; N 1.84 3.24 9.69; N 1.98 0.04 9.89; Sc 5.65 0.04 10.29; Ga 0.01 3.29 10.33; Ga 2.88 1.74 10.33; N 0.08 3.21 12.28; N 2.96 1.82 12.28; N 5.62 0.04 12.42; Sc 1.98 0.04 12.75; Ga 1.90 3.30 12.92; Ga -0.96 1.73 12.95; N 2.03 0.03 14.85; N 1.83 3.22 14.87; N -1.03 1.79 14.92; Sc 0.01 0.01 15.35; Ga 0.00 3.36 15.49; Ga 2.82 1.68 15.49; N 5.67 0.01 17.46; N 0.02 3.30 17.46; N 2.85 1.73 17.46; Ga 4.75 1.67 17.78; Ga 1.90 3.33 18.03; Sc 1.89 0.03 18.42; N 1.90 3.31 20.02; N 3.33 0.82 20.07; N -0.97 3.34 20.09; N 0.50 0.86 20.10; V 4.75 1.66 20.81; V 1.91 1.77 21.16; V 0.52 4.09 21.18; V 3.29 4.14 21.20; N 4.75 0.07 22.25; N 3.34 2.41 22.31; N 0.46 2.47 22.37; N -0.96 4.93 22.42; V 1.97 3.40 23.48; V 0.36 0.77 23.49; V -1.09 3.20 23.50; V 3.44 0.73 23.53; N 1.93 1.65 24.68; N 0.47 4.09 24.73; N -2.32 4.11 24.75; N -0.93 1.69 24.77"}}, "notes_on_the_results": {"doubts": ["In this stack, the bottom electrode's plane 2, counted from the film, rearranged, with atoms 0.6 Å (rms) from its crystal's sites."]}, "run_times": ["r²SCAN+rVV10 relaxation of the film's bulk crystal in VASP (12 atoms): 2,626 s on 32 vCPUs (AMD EPYC).", "r²SCAN+rVV10, PBEsol, LDA, RPBE, TASK band edges of the film's bulk crystal in VASP (12 atoms): 239 s on 32 vCPUs (AMD EPYC).", "HSE06 band edges of the film's bulk crystal in VASP (12 atoms): 3,749 s on 32 vCPUs (AMD EPYC).", "r²SCAN+rVV10 Berry phases and PBEsol optical permittivity of the film's bulk crystal in VASP (12 atoms): 886 s on 32 vCPUs (AMD EPYC).", "r²SCAN+rVV10 relaxation of an electrode's bulk crystal in VASP (8 atoms): 736 s on 16 vCPUs (AMD EPYC).", "search for an interface's structure with the learned potential PET-MAD, 2 runs (60 atoms): 300 to 333 s each on 32 vCPUs (AMD EPYC, Intel Xeon).", "first relaxation of a capacitor with the learned potential PET-MAD, 6 runs (72 to 84 atoms): 18 to 20 s each on 8 vCPUs (AMD EPYC).", "r²SCAN+rVV10 relaxation of a capacitor in VASP, with steps from PET-MAD, 7 runs (72 to 84 atoms): 1,519 to 3,597 s each on 32 vCPUs (AMD EPYC, Intel Xeon).", "r²SCAN+rVV10 single point of a capacitor in VASP, with Bader charges by critic2 (84 atoms): 1,039 s on 32 vCPUs (AMD EPYC).", "PBEsol, LDA, RPBE single points of a capacitor in VASP (84 atoms): 435 s on 32 vCPUs (Intel Xeon).", "PBEsol single point of a capacitor in VASP (84 atoms): 558 s on 32 vCPUs (Intel Xeon).", "r²SCAN+rVV10 single point of a capacitor with spin in VASP (84 atoms): 1,350 s on 32 vCPUs (AMD EPYC).", "r²SCAN+rVV10 band edges and Berry phase of a crystal that repeats the film's middle in VASP (12 atoms): 105 s on 32 vCPUs (AMD EPYC)."]}